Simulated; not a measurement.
{"formula": "Gd2Hf2O7", "space_group": "Fd-3m", "property": "lattice thermal conductivity", "of": {"temperature_K": 300}, "method": {"name": "the phonons' Boltzmann equation with three-phonon, four-phonon and isotope scattering but none by spins, and wave-like tunnelling between branches, on forces from r²SCAN", "program": "The DFT code, phono3py 4.13 and FourPhonon 1.3, with our own scripts for the force constants", "known_error": "In our tests near 300 K, some in PBEsol, crystals that were too anharmonic for this method or had imaginary modes came out at 0.3 to 4 times the measured value."}, "notes": ["The crystal is taken as perfectly ordered, and any mixing of its elements on one kind of site, as in a solid solution, would usually lower the conductivity, and greatly if their masses differ widely.", "Wavevectors q are in the reciprocal axes of the conventional cell.", "The values leave out spin–orbit coupling.", "The remaining notes are on the crystal's structure and ground state.", "The gap in r²SCAN is typically 20 to 30% too narrow, by our tests.", "r²SCAN can choose the wrong magnetic order, or give one to a crystal that really has none."], "caution": "Some of these results are doubtful; see the notes after them.", "values": {"conductivity_W_per_m_K": null}, "structure": {"origin_choice": 2, "cell": {"a": 10.536}, "sites": [["Gd", "16c", 0, 0, 0], ["Hf", "16d", 0.5, 0.5, 0.5], ["O", "8a", 0.125, 0.125, 0.125], ["O", "48f", 0.4139, 0.125, 0.125]], "relaxed_in": "r²SCAN", "starting_structure": "a calculated one from the Materials Project"}, "ground_state": {"method": "r²SCAN", "program": "dft", "energy_above_hull_meV_per_atom": 0, "magnetic_order": "antiferromagnetic"}, "notes_on_the_results": {"notes": ["The conductivity isn't settled, since at 300 K the calculated widths of its phonons are on average 12.1% of their frequencies, and we trust this perturbation theory only up to 8%. The fitted force constants give no imaginary phonon.", "The solution itself came to 1.40 W/(m K), as a mean over directions. That and the figures below may be far off, and count as no values. In our tests, crystals that were too anharmonic mostly came out at 0.4 to 0.9 times their measured conductivities, but CuI at 4 times. The force constants were fitted to the forces in 32 randomly displaced supercells, with Born charges found by perturbation theory with PBEsol, on the crystal as relaxed in that.", "The forces are those of the antiferromagnetic state that was calculated, at 0 K. Its spins then have less symmetry than the crystal, so the fit averages the force constants over their domains, and misses the harmonic forces by 1.3%. Heat that the spins carry is left out, and so is their scattering of phonons. That scattering would lower the lattice's part, above all where the spins are disordered. In our test at 300 K, MnF₂, MnO and MnTe, and NiO and Fe₂O₃ with a U, came out at 0.7 to 1.4 times their measured conductivities, but Cr₂O₃ at 3.4 times.", "The heat capacity is 2.50 MJ/(m³ K). In displacements as large as classical thermal motion's, the cubic forces are 14% of the harmonic ones. The strongest bonds set that figure, which says little of a loosely held atom. Over all the modes, most of which carry little heat, the phonons' widths are on average 12.1% of their frequencies. Four-phonon collisions make 22% of the scattering of those that carry the heat.", "Half of the heat is carried by phonons below 53 cm⁻¹, and nine tenths below 316, in a spectrum that reaches 793 and whose widest gap runs from 448 to 501. Half is carried by free paths of over 11 nm, in modes that hold 0.20% of the heat capacity. Half is carried by phonons that are faster than 3.0 km/s, and half by those that live longer than 3.3 ps. These medians follow whichever modes still carry the heat, so more scattering can raise them.", "By frequency, in steps of 50 cm⁻¹ from zero, the shares of the heat are 44, 23, 10, 6, 2, 4, 4 and 2%, with 4% above 400. By branch, counted from the lowest at each wavevector, the first 6 carry 12, 12, 2, 1, 1 and 34%, and the other 60 together 38%.", "These are the 8 modes with the largest shares of the heat on this mesh of 343 wavevectors, each with its number of equivalent wavevectors, its frequency, speed and lifetime, and their joint share: branch 6 at q = (1/7, 1/7, 1/7), ×8, 46 cm⁻¹, 5.7 km/s, 7.2 ps, 17.7%; branch 6 at q = (2/7, 0, 0), ×6, 53 cm⁻¹, 5.5 km/s, 7.7 ps, 12.3%; branch 1 at q = (1/7, 1/7, 1/7), ×8, 26 cm⁻¹, 3.0 km/s, 14 ps, 9.3%; branch 2 at q = (1/7, 1/7, 1/7), ×8, 26 cm⁻¹, 3.0 km/s, 14 ps, 9.3%; branch 6 at q = (2/7, 2/7, 0), ×12, 73 cm⁻¹, 5.2 km/s, 1.6 ps, 3.6%; branch 2 at q = (2/7, 0, 0), ×6, 29 cm⁻¹, 2.9 km/s, 3.9 ps, 1.7%; branch 1 at q = (2/7, 0, 0), ×6, 29 cm⁻¹, 2.9 km/s, 3.9 ps, 1.7%; branch 9 at q = (3/7, 1/7, 1/7), ×24, 84 cm⁻¹, 3.3 km/s, 0.57 ps, 1.0%. The modes nearest Γ also stand for the longer waves that the mesh misses, so their shares, and those of the lowest frequencies, depend on the mesh. The four-phonon rates are sampled at random, so the lifetime and share of a mode that is scattered mostly that way can be far off.", "It would be 22% higher without four-phonon scattering, the same with one isotope of each element, and 1% higher by relaxation times. Tunnelling between modes gives 44% of it, or 0.61 W/(m K), which is left out of the shares of the heat above. Our own correction for the longest sound waves, which phono3py's mesh samples poorly, gives 12% of the conductivity. In grains of 100 nm, whose walls scatter every phonon, it is 1.25 W/(m K), or 89% as much. Of the heat in those grains, tunnelling aside, half is carried below 73 cm⁻¹ and nine tenths below 341, and the lowest three branches carry 23%. Tunnelling isn't calculated again for the mean values without four-phonon scattering, with one isotope of each element and in grains, but is held at 0.61 W/(m K).", "By the fitted force constants, the lowest optical mode at Γ is 37 cm⁻¹, with 99% of its kinetic energy on Gd; and the lowest mode of the waves that double the cell, at L, is 38 cm⁻¹, moving the atoms mostly across the wavevector, with 100% of its kinetic energy on Gd. Under 40 cm⁻¹ the fit can be off by tens of cm⁻¹, and can hide a weak instability.", "At 300 K its phonons are strongly damped. Heat then also shifts their frequencies, which is left out, and can change the value by a third or more.", "A separate calculation of its harmonic spectrum, by frozen waves, found no imaginary mode at its own wavevectors."]}, "run_times": {"this_property": ["Drawing of randomly displaced supercells: 2 s on 4 vCPUs (AMD EPYC).", "r²SCAN single point, 36 runs (spin-polarised): from 16 s (88 atoms, 2 k-points) to 91 s (110 atoms, 6 k-points) on 16 vCPUs (AMD EPYC), summing to 20 min.", "PBEsol single point (22 atoms, 3×3×3 k-mesh, spin-polarised): 11 s on 4 vCPUs (Intel Xeon 6975P-C).", "PBEsol single point (22 atoms, 5×5×5 k-mesh, spin-polarised): 9 s on 16 vCPUs (AMD EPYC).", "PBEsol relaxation (22 atoms, 3×3×3 k-mesh, spin-polarised, 6 steps): 29 s on 4 vCPUs (Intel Xeon 6975P-C).", "PBEsol single point with band energies, 2 runs (22 atoms, 5×5×5 k-mesh, spin-polarised): 40 s (bands at 4 k-points) and 65 s (bands at 55 k-points) on 4 vCPUs (Intel Xeon 6975P-C).", "PBEsol DFPT permittivity and Born charges with their ground state (22 atoms, 75 k-points, spin-polarised): 7.3 min on 16 vCPUs (AMD EPYC).", "phono3py and FourPhonon, phonon Boltzmann transport with three-phonon scattering and randomly sampled four-phonon processes, after a fit of force constants to given forces (22 atoms, 343 three-phonon q-points): 70 s on 16 vCPUs (AMD EPYC).", "Together these used 7.9 vCPU-hours."]}}